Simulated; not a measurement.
{"molecule": "MoSCl", "what": "How chlorosulfidomolybdenum ionises, takes up an electron and breaks into ions, in the gas", "formula": "ClMoS", "about": "Each species is calculated as one molecule in vacuum, in its lowest form found. Molecules are chosen to fill series, and some have never been made.", "series": ["The ions of MoClX (X doubly bound), in the gas", "The ions of MoSClₙ, in the gas", "Ions by the loss of X from MoClX (X doubly bound), in the gas", "Ions by the loss of S from MoSClₙ, in the gas", "Ions by the loss of Cl from MoClX (X doubly bound), in the gas", "Ions by the loss of Cl from MoSClₙ, in the gas"], "method": {"program": "PySCF 2.15.1, with density fitting. Our own code converges most of its orbitals, by direct minimisation, moves the atoms, and does some of its sums in a faster order.", "structures": "Relaxed in ωB97X-D3(BJ) and def2-TZVP (def2-SVP on C and H past 12 atoms), with core potentials beyond Kr, and with diffuse s and p functions for an anion. Differences of its forces gave the harmonic vibrations. Hirshfeld's charges and spins rest on spherical, spin-restricted Hartree–Fock atoms in their ground configurations, with fractional fillings.", "search": "A neutral's shapes, conformers and spins were searched with the learned potential OrbMol-v2, and then with DFT. Each ion was relaxed in its likely spins, first in def2-SVP, from the neutral's structure, from forms that the potential proposed and, with up to 8 atoms, from stretched and bent ones. It's the lowest form that any start reached, even if its bonds changed. Other isomers weren't searched for, and may lie lower.", "energies": "Differences of single points on those structures, with all electrons and scalar relativity (X2C), in x2c-TZVPPall with diffuse s, p and d functions (on H, x2c-TZVPall with a diffuse s). Each electronic state is the lowest found in ωB97X-D3(BJ), and the other methods start from it. Open shells are unrestricted, and so is a singlet where that was found to lower it. The main method is ωB97M-V, whose VV10 term is added after convergence, and B2GP-PLYP is a double hybrid. Each species has the spin that is lowest in ωB97M-V, unless all three other functionals put another lower. PBE0, and r²SCAN more so, tend to spread a hole or an extra electron too widely, which makes such ions too stable. An anion counts only if it holds its electron, in ωB97M-V and at its own structure, since the energy of one that doesn't depends on the basis.", "CCSD(T)": "On BHandHLYP's determinant of the same state, in x2c-QZVPPall with diffuse s to f functions (on H, x2c-TZVPPall with diffuse s and p). The empty orbitals are cut to the natural ones with fillings over about 10⁻⁴, and MP2 adds the rest. The valence is correlated, with the outer core of groups 1 to 12 and the filled d shell of groups 13 and 14. It isn't extrapolated to a complete basis.", "shared_terms": "Every method's value includes the same spin–orbit shift, from two-component X2C with Boettger's screening, in a split-valence basis, with 30% exact and 70% non-collinear Slater exchange, whose spin part is scaled where a transition metal's spin would otherwise change. In tests that scaling itself lowered a state by up to 0.14 eV (2% of an ionisation energy), and which states had it isn't recorded. The shift can also miss much of a degenerate level's lowering, which matters most in small radicals of heavy metals. Adiabatic values and thresholds are for 0 K, with the same unscaled zero-point energies. Vertical ones have none. An affinity is positive where the anion lies below the neutral.", "neutrals_whose_search_was_refined_in_PBE0-D3(BJ)_in_dft": ["MoCl"]}, "checks_against_measurements": ["On 24 measured vertical ionisation energies of transition metals' compounds (d⁰ and d¹⁰ halides and oxides, metallocenes and two carbonyls), ωB97M-V is off by a mean of 0.22 eV (2.3%), which passes the limit of 5% that was set beforehand, as do its trends. It had no case like this one, so this counts as unchecked.", "On 23 measured adiabatic ionisation energies of transition metals' compounds (small oxides, carbonyls, Cp compounds and three monofluorides), ωB97M-V is off by a mean of 0.22 eV (2.9%), which passes the limit of 5% that was set beforehand, as do its trends. It had no case like this one, so this counts as unchecked.", "On 36 measured adiabatic electron affinities of transition metals' compounds (mostly oxides and carbonyls, with only two halides), ωB97M-V is off by a mean of 0.20 eV (9.8%), which passes the limit of 12% that was set beforehand, as do its trends. It had no case like this one, so this counts as unchecked.", "On 14 measured vertical detachment energies (two thirds of them of metal halides' closed-shell anions), ωB97M-V is off by a mean of 0.13 eV (2.7%), but that is too few to judge. It gave no value for 1 more. Its mean signed error is -2.0%, and its largest is 0.22 eV. Its differences between related molecules are 17% off, and 5 of the 5 that are clearly not zero have the right sign. The other methods' mean errors are PBE0-D3(BJ) 11.1% on 14, r²SCAN-D4 15.0% on 14, B2GP-PLYP-D3(BJ) 5.4% on 14, CCSD(T) 1.2% on 14.", "On 16 measured thresholds of dissociative ionisation (of halomethanes, three hydrides and three carbonyls), ωB97M-V is off by a mean of 0.25 eV (2.1%), which passes the limit of 3% that was set beforehand, as do its trends. It had no case like this one, so this counts as unchecked.", "Vertical affinities and the other thresholds have no check of their own."], "check_of_the_search": "120 of these molecules, of up to 25 atoms, were drawn at random and calculated again from other starts, with twice the search. Of 63 main-group ones, 59 kept their ionisation energies and adiabatic affinity within 0.05 eV (about 0.5% of an ionisation energy), and in 1 a value changed by over 0.2 eV or only one search found the ion. Of 57 with a transition metal, 54 kept their ionisation energies and adiabatic affinity within 0.05 eV (about 0.5% of an ionisation energy), and in none a value changed by over 0.2 eV or only one search found the ion.", "check_in_a_second_code": "Psi4 1.11 repeated ωB97M-V's single points for 56 small molecules drawn at random, from its own first guess and with no search for the electronic state. Of 99 adiabatic ionisation energies and affinities, 88 agree within 0.02 eV (about 0.2% of an ionisation energy, or 1% of an affinity), and 9 differ by over 0.1 eV. In 8 of those Psi4's total energies are the higher, as they would be if it stopped in a higher state. The median difference is 0.3 meV. ", "doubts": ["Some of these results are doubtful; see the notes after them."], "ionisation": {"vertical_ionisation_energy": {"eV": {"ωB97M-V": 8.57, "PBE0-D3(BJ)": 8.6, "r²SCAN-D4": 8.6, "B2GP-PLYP-D3(BJ)": 8.63, "CCSD(T)": 8.6}, "agreement": "They agree on its sign, and span 0.06 eV (1% of ωB97M-V's).", "of_which_eV": {"spin–orbit": 0.0}}, "adiabatic_ionisation_energy": {"eV": {"ωB97M-V": 8.26, "PBE0-D3(BJ)": 8.28, "r²SCAN-D4": 8.25, "B2GP-PLYP-D3(BJ)": 8.21, "CCSD(T)": 8.27}, "agreement": "They agree on its sign, and span 0.07 eV (1% of ωB97M-V's).", "of_which_eV": {"zero-point": 0.01, "spin–orbit": 0.0}}, "the_ion's_relaxation_from_the_neutral's_structure_in_ωB97M-V_eV": -0.32, "the_orbital_that_is_emptied_in_ωB97M-V": {"percent_on": {"Mo 4d": 39, "Mo 5s": 32, "S 3p": 21, "beyond the free atoms' filled and partly filled shells": 5}, "rms_radius_Å": 1.7, "without_that_electron_it_is_a": "triplet"}}, "attachment": {"vertical_electron_affinity": {"eV": {"ωB97M-V": 1.79, "PBE0-D3(BJ)": 1.78, "r²SCAN-D4": 1.71, "B2GP-PLYP-D3(BJ)": 1.68, "CCSD(T)": 1.67}, "agreement": "They agree on its sign, and span 0.12 eV (7% of ωB97M-V's).", "of_which_eV": {"spin–orbit": 0.0}}, "adiabatic_electron_affinity": {"eV": {"ωB97M-V": 2.04, "PBE0-D3(BJ)": 2.01, "r²SCAN-D4": 1.96, "B2GP-PLYP-D3(BJ)": 1.91, "CCSD(T)": 1.92}, "agreement": "They agree on its sign, and span 0.13 eV (6% of ωB97M-V's).", "of_which_eV": {"zero-point": 0.01, "spin–orbit": 0.0}}, "anion's_vertical_detachment_energy": {"eV": {"ωB97M-V": 2.22, "PBE0-D3(BJ)": 2.17, "r²SCAN-D4": 2.09, "B2GP-PLYP-D3(BJ)": 2.22, "CCSD(T)": 2.08}, "agreement": "They agree on its sign, and span 0.14 eV (6% of ωB97M-V's).", "of_which_eV": {"spin–orbit": 0.0}}, "the_ion's_relaxation_from_the_neutral's_structure_in_ωB97M-V_eV": -0.24, "the_extra_electron's_orbital_in_the_relaxed_anion_in_ωB97M-V": {"percent_on": {"S 3p": 47, "Mo 4d": 43, "Cl 3p": 4, "beyond the free atoms' filled and partly filled shells": 6}, "rms_radius_Å": 1.9, "without_that_electron_it_is_a": "quartet"}}, "breaking": {"a_threshold_is": "The least energy that an electron has to bring, for two parts at rest in their lowest forms. An ion can appear later than that, since no barrier or rate of breaking is calculated, and attachment happens only at the molecule's resonances, which aren't calculated either. A negative threshold means that the step gives out energy. To break a bond into neutrals or an ion pair, an electron usually has to excite the molecule first, which can take several eV more than the energy given. Only the breaks that are listed were calculated, and another, such as one within a ligand or the loss of H2 or HX, may need less.", "breaks": [{"parts": [{"species": "MoCl", "name": "molybdenum monochloride", "spins": {"MoCl": "sextet", "MoCl⁺": "quintet", "MoCl⁻": "septet"}, "in_ωB97M-V_eV": {"adiabatic ionisation energy": 7.99, "adiabatic electron affinity": 1.12}}, {"species": "S", "name": "sulfur atom", "spins": {"S": "triplet", "S⁺": "quartet", "S⁻": "doublet"}, "in_ωB97M-V_eV": {"adiabatic ionisation energy": 10.38, "adiabatic electron affinity": 2.13}}], "thresholds": [{"bond dissociation energy at 0 K": "MoSCl → MoCl + S", "eV": {"ωB97M-V": 4.25, "PBE0-D3(BJ)": 4.31, "r²SCAN-D4": 4.52, "B2GP-PLYP-D3(BJ)": 4.49, "CCSD(T)": 4.5}, "agreement": "They agree on its sign, and span 0.27 eV (6% of ωB97M-V's).", "of_which_eV": {"zero-point": -0.04, "spin–orbit": 0.0}}, {"dissociative ionisation": "e⁻ + MoSCl → MoCl⁺ + S + 2 e⁻", "eV": {"ωB97M-V": 12.24, "PBE0-D3(BJ)": 12.45, "r²SCAN-D4": 12.83, "B2GP-PLYP-D3(BJ)": 12.53, "CCSD(T)": 12.64}, "agreement": "They agree on its sign, and span 0.59 eV (5% of ωB97M-V's).", "of_which_eV": {"zero-point": -0.04, "spin–orbit": -0.05}, "dissociation_energy_of_MoSCl⁺_into_these_in_ωB97M-V_eV": 3.98}, {"dissociative ionisation": "e⁻ + MoSCl → MoCl + S⁺ + 2 e⁻", "eV": {"ωB97M-V": 14.63, "PBE0-D3(BJ)": 14.7, "r²SCAN-D4": 14.89, "B2GP-PLYP-D3(BJ)": 14.76, "CCSD(T)": 14.75}, "agreement": "They agree on its sign, and span 0.26 eV (2% of ωB97M-V's).", "of_which_eV": {"zero-point": -0.04, "spin–orbit": 0.01}, "dissociation_energy_of_MoSCl⁺_into_these_in_ωB97M-V_eV": 6.37}, {"dissociative attachment": "e⁻ + MoSCl → MoCl⁻ + S", "eV": {"ωB97M-V": 3.13, "PBE0-D3(BJ)": 3.17, "r²SCAN-D4": 3.35, "B2GP-PLYP-D3(BJ)": 3.42, "CCSD(T)": 3.27}, "agreement": "They agree on its sign, and span 0.29 eV (9% of ωB97M-V's).", "of_which_eV": {"zero-point": -0.05, "spin–orbit": 0.0}, "dissociation_energy_of_MoSCl⁻_into_these_in_ωB97M-V_eV": 5.17}, {"dissociative attachment": "e⁻ + MoSCl → MoCl + S⁻", "eV": {"ωB97M-V": 2.12, "PBE0-D3(BJ)": 2.24, "r²SCAN-D4": 2.39, "B2GP-PLYP-D3(BJ)": 2.49, "CCSD(T)": 2.47}, "agreement": "They agree on its sign, and span 0.37 eV (17% of ωB97M-V's).", "of_which_eV": {"zero-point": -0.04, "spin–orbit": -0.02}, "dissociation_energy_of_MoSCl⁻_into_these_in_ωB97M-V_eV": 4.16}, {"ion pair": "e⁻ + MoSCl → MoCl⁺ + S⁻ + e⁻", "eV": {"ωB97M-V": 10.11, "PBE0-D3(BJ)": 10.38, "r²SCAN-D4": 10.7, "B2GP-PLYP-D3(BJ)": 10.53, "CCSD(T)": 10.62}, "agreement": "They agree on its sign, and span 0.59 eV (6% of ωB97M-V's).", "of_which_eV": {"zero-point": -0.04, "spin–orbit": -0.07}}]}, {"parts": [{"species": "MoS", "name": "molybdenum monosulfide", "spins": {"MoS": "quintet", "MoS⁺": "quartet", "MoS⁻": "sextet"}, "in_ωB97M-V_eV": {"adiabatic ionisation energy": 7.34, "adiabatic electron affinity": 1.55}}, {"species": "Cl", "name": "chlorine atom", "spins": {"Cl": "doublet", "Cl⁺": "triplet", "Cl⁻": "singlet"}, "in_ωB97M-V_eV": {"adiabatic ionisation energy": 12.99, "adiabatic electron affinity": 3.59}}], "thresholds": [{"bond dissociation energy at 0 K": "MoSCl → MoS + Cl", "eV": {"ωB97M-V": 4.45, "PBE0-D3(BJ)": 4.37, "r²SCAN-D4": 4.47, "B2GP-PLYP-D3(BJ)": 4.57, "CCSD(T)": 4.49}, "agreement": "They agree on its sign, and span 0.20 eV (4% of ωB97M-V's).", "of_which_eV": {"zero-point": -0.03, "spin–orbit": -0.08}}, {"dissociative ionisation": "e⁻ + MoSCl → MoS⁺ + Cl + 2 e⁻", "eV": {"ωB97M-V": 11.79, "PBE0-D3(BJ)": 11.81, "r²SCAN-D4": 11.93, "B2GP-PLYP-D3(BJ)": 11.89, "CCSD(T)": 11.76}, "agreement": "They agree on its sign, and span 0.17 eV (1% of ωB97M-V's).", "of_which_eV": {"zero-point": -0.03, "spin–orbit": -0.03}, "dissociation_energy_of_MoSCl⁺_into_these_in_ωB97M-V_eV": 3.53}, {"dissociative ionisation": "e⁻ + MoSCl → MoS + Cl⁺ + 2 e⁻", "eV": {"ωB97M-V": 17.44, "PBE0-D3(BJ)": 17.35, "r²SCAN-D4": 17.49, "B2GP-PLYP-D3(BJ)": 17.46, "CCSD(T)": 17.39}, "agreement": "They agree on its sign, and span 0.14 eV (1% of ωB97M-V's).", "of_which_eV": {"zero-point": -0.03, "spin–orbit": -0.05}, "dissociation_energy_of_MoSCl⁺_into_these_in_ωB97M-V_eV": 9.17}, {"dissociative attachment": "e⁻ + MoSCl → MoS⁻ + Cl", "eV": {"ωB97M-V": 2.9, "PBE0-D3(BJ)": 2.83, "r²SCAN-D4": 2.87, "B2GP-PLYP-D3(BJ)": 3.04, "CCSD(T)": 2.97}, "agreement": "They agree on its sign, and span 0.21 eV (7% of ωB97M-V's).", "of_which_eV": {"zero-point": -0.04, "spin–orbit": -0.04}, "dissociation_energy_of_MoSCl⁻_into_these_in_ωB97M-V_eV": 4.94}, {"dissociative attachment": "e⁻ + MoSCl → MoS + Cl⁻", "eV": {"ωB97M-V": 0.86, "PBE0-D3(BJ)": 0.85, "r²SCAN-D4": 0.89, "B2GP-PLYP-D3(BJ)": 1.06, "CCSD(T)": 0.97}, "agreement": "They agree on its sign, and span 0.21 eV (24% of ωB97M-V's).", "of_which_eV": {"zero-point": -0.03, "spin–orbit": -0.04}, "dissociation_energy_of_MoSCl⁻_into_these_in_ωB97M-V_eV": 2.9}, {"ion pair": "e⁻ + MoSCl → MoS⁺ + Cl⁻ + e⁻", "eV": {"ωB97M-V": 8.21, "PBE0-D3(BJ)": 8.29, "r²SCAN-D4": 8.36, "B2GP-PLYP-D3(BJ)": 8.38, "CCSD(T)": 8.23}, "agreement": "They agree on its sign, and span 0.17 eV (2% of ωB97M-V's).", "of_which_eV": {"zero-point": -0.03, "spin–orbit": 0.0}}]}], "notes": ["In ωB97M-V the lowest dissociative ionisation here is e⁻ + MoSCl → MoS⁺ + Cl + 2 e⁻, at 11.79 eV. It's the lowest in the other methods too.", "In ωB97M-V the lowest dissociative attachment here is e⁻ + MoSCl → MoS + Cl⁻, at 0.86 eV. It's the lowest in the other methods too."]}, "structures": [{"species": "MoSCl", "spin": "quartet", "⟨S²⟩_in_ωB97M-V": 3.84, "spins_relaxed": ["doublet", "quartet"], "starts_relaxed": {"by the learned potential": 18, "by DFT": 10}, "in_ωB97X-D3(BJ)": {"parts": [{"part": "Mo", "count": 1, "Hirshfeld_charge_e": 0.49, "Hirshfeld_spin": 3.05}, {"part": "S", "count": 1, "distances_Å": {"Mo–S": 2.081}, "Hirshfeld_charge_e": -0.24, "Hirshfeld_spin": -0.13}, {"part": "Cl", "count": 1, "distances_Å": {"Mo–Cl": 2.277}, "Hirshfeld_charge_e": -0.24, "Hirshfeld_spin": 0.07}], "angles_degrees": {"Cl–Mo–S": [139]}, "zero_point_energy_eV": 0.066, "harmonic_wavenumbers_cm⁻¹": "85 396 584", "atoms_Å": "Mo 0.000 0.000 0.000; S 1.977 0.437 0.483; Cl -1.782 1.005 -1.000"}}, {"species": "MoSCl⁺", "spin": "triplet", "⟨S²⟩_in_ωB97M-V": 2.08, "spins_relaxed": ["singlet", "triplet", "quintet"], "electronic_energies_of_other_low_spins_over_this_one_eV": {"singlet": {"ωB97M-V": 0.38, "PBE0-D3(BJ)": 0.38, "r²SCAN-D4": 0.28, "B2GP-PLYP-D3(BJ)": 0.06, "note": "This is a mixture of spins (⟨S²⟩ is 1.00 in ωB97M-V), so the pure singlet's gap may differ much. It's probably about twice as large."}}, "starts_relaxed": {"by the learned potential": 44, "by DFT": 17}, "in_ωB97X-D3(BJ)": {"parts": [{"part": "Mo", "count": 1, "Hirshfeld_charge_e": 0.92, "Hirshfeld_spin": 2.13}, {"part": "S", "count": 1, "distances_Å": {"Mo–S": 2.022}, "Hirshfeld_charge_e": 0.11, "Hirshfeld_spin": -0.24}, {"part": "Cl", "count": 1, "distances_Å": {"Mo–Cl": 2.183}, "Hirshfeld_charge_e": -0.03, "Hirshfeld_spin": 0.12}], "angles_degrees": {"Cl–Mo–S": [111]}, "zero_point_energy_eV": 0.078, "harmonic_wavenumbers_cm⁻¹": "141 473 642", "atoms_Å": "Mo 0.000 0.000 0.000; S -0.291 1.006 1.730; Cl -1.728 -1.235 -0.504"}}, {"species": "MoSCl⁻", "spin": "quintet", "⟨S²⟩_in_ωB97M-V": 6.05, "spins_relaxed": ["singlet", "triplet", "quintet"], "electronic_energies_of_other_low_spins_over_this_one_eV": {"triplet": {"ωB97M-V": 0.16, "PBE0-D3(BJ)": 0.53, "r²SCAN-D4": 0.67, "B2GP-PLYP-D3(BJ)": 0.15}, "singlet": {"ωB97M-V": 0.59, "PBE0-D3(BJ)": 0.81, "r²SCAN-D4": 0.7, "B2GP-PLYP-D3(BJ)": 0.47, "note": "This is a mixture of spins (⟨S²⟩ is 1.00 in ωB97M-V), so the pure singlet's gap may differ much."}}, "starts_relaxed": {"by the learned potential": 60, "by DFT": 24}, "in_ωB97X-D3(BJ)": {"parts": [{"part": "Mo", "count": 1, "Hirshfeld_charge_e": 0.08, "Hirshfeld_spin": 3.79}, {"part": "S", "count": 1, "distances_Å": {"Mo–S": 2.179}, "Hirshfeld_charge_e": -0.64, "Hirshfeld_spin": 0.09}, {"part": "Cl", "count": 1, "distances_Å": {"Mo–Cl": 2.392}, "Hirshfeld_charge_e": -0.44, "Hirshfeld_spin": 0.12}], "angles_degrees": {"Cl–Mo–S": [138]}, "zero_point_energy_eV": 0.055, "harmonic_wavenumbers_cm⁻¹": "75 317 492", "atoms_Å": "Mo 0.000 0.000 0.000; S 2.040 0.519 0.562; Cl -1.896 1.071 -0.990"}}], "notes_on_the_results": {"doubts": ["ωB97M-V is 0.50 eV from CCSD(T) for e⁻ + MoSCl → MoCl⁺ + S⁻ + e⁻ (and over 0.35 eV for 2 more thresholds), so the main value is unsure.", "CCSD(T) is unsure, since its triples move it by 0.68 eV for e⁻ + MoSCl → MoCl + S⁺ + 2 e⁻ (and over 0.6 eV for 3 more thresholds).", "In the reference determinant of CCSD(T), MoSCl⁺ is a mixture of spins (⟨S²⟩ is 2.18, against 2.00 for a pure triplet), which makes CCSD(T) and B2GP-PLYP-D3(BJ) less sure.", "The quintet of MoCl⁻ lies too close to its septet to be sure of its spin.", "In the reference determinant of CCSD(T), MoS⁺ is a mixture of spins (⟨S²⟩ is 4.11, against 3.75 for a pure quartet), which makes CCSD(T) and B2GP-PLYP-D3(BJ) less sure.", "In the reference determinant of CCSD(T), MoSCl⁺ at the neutral's structure is a mixture of spins (⟨S²⟩ is 2.27, against 2.00 for a pure triplet), which makes CCSD(T) and B2GP-PLYP-D3(BJ) less sure.", "In the reference determinant of B2GP-PLYP-D3(BJ), MoSCl at the anion's structure is a mixture of spins (⟨S²⟩ is 4.27, against 3.75 for a pure quartet), which makes B2GP-PLYP-D3(BJ) less sure."]}, "run_times": ["search over shapes, conformers and spins, with the learned potential OrbMol-v2, 2 runs (2 to 3 atoms): 12 to 13 s each on 4 vCPUs (AMD EPYC).", "ωB97X-D3(BJ) relaxations of a neutral species, with its vibrations, and its single points in four functionals and with spin–orbit coupling, and its ions at that structure, its Hartree–Fock orbitals and its dipole in small fields, in PySCF, 5 runs (1 to 3 atoms): 20 to 596 s each on 4 vCPUs (AMD EPYC, Intel Xeon).", "CCSD(T) in a quadruple-zeta basis, in PySCF, 9 runs (2 to 3 atoms): 37 to 388 s each on 8 vCPUs (AMD EPYC, Intel Xeon).", "search over the ions' shapes, conformers and spins, with the learned potential OrbMol-v2 (3 atoms): 25 s on 4 vCPUs (AMD EPYC).", "ωB97X-D3(BJ) relaxations of a cation, with its vibrations, and its single points in four functionals and with spin–orbit coupling, in PySCF, 5 runs (1 to 3 atoms): 10 to 499 s each on 4 vCPUs (AMD EPYC).", "ωB97X-D3(BJ) relaxations of an anion, with its vibrations, and its single points in four functionals and with spin–orbit coupling, in PySCF, 5 runs (1 to 3 atoms): 13 to 675 s each on 4 vCPUs (AMD EPYC, Intel Xeon).", "CCSD(T) in a quadruple-zeta basis, in PySCF, 9 runs (1 to 2 atoms): 6 to 263 s each on 4 vCPUs (AMD EPYC, Intel Xeon)."]}